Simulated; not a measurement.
{"formula": "NiMn2O6", "space_group": "P-31m", "property": "magnetic ground state among collinear orders", "method": {"name": "r²SCAN", "program": "dft", "known_error": "On oxides and halides that come out as metals without a U in our tests, it told rightly whether a magnet has a net moment or is an antiferromagnet in 25 of 44, and gave moments to 32 of 38 that have no magnetic order. Its competing phases and elements may have used any of our builds. Put on one zero, their energies agreed within 0.13 meV per atom in nine of ten, but about one magnetic run in fifty ended in another state."}, "notes": ["The moments are spins alone, and a site's is that within a sphere whose radius is about 0.4 of its atom's shortest bond.", "The polarisation is averaged over about 0.1 eV.", "Without a U, r²SCAN can turn an insulating oxide or halide with moments into a metal.", "r²SCAN can give a metal moments that are too large, or that the real one lacks, and can choose the wrong order."], "caution": "Some of these results are doubtful; see the notes after them.", "values": {"magnetic_order": "ferrimagnetic", "kind_of_order_is_decided_in_this_method": true, "net_moment_μB_per_formula_unit": 2.0, "magnetisation_T": 0.28, "site_moments_μB": {"Ni": -1.76, "Mn": 2.28, "O": -0.23}, "spin_polarisation_at_fermi_level_percent": 100, "whole_band_gap_of_the_insulating_spin_eV": 1.84, "list_of_orders": [{"order": "the ground state's order (spins opposed in none of the Mn–Mn pairs at 2.75 Å, all of the Mn–Ni pairs at 3.45 Å and none of the Ni–Ni pairs at 4.17 Å)", "energy_meV_per_magnetic_atom": -82}, {"order": "spins opposed in 2/3 of the Mn–Mn pairs at 2.75 Å, 2/3 of the Mn–Ni pairs at 3.45 Å and none of the Ni–Ni pairs at 4.17 Å", "energy_meV_per_magnetic_atom": -2.2}, {"order": "parallel spins (1.1 μB on Ni)", "energy_meV_per_magnetic_atom": 0}, {"order": "spins opposed in all of the Mn–Mn pairs at 2.75 Å, half of the Mn–Ni pairs at 3.45 Å and none of the Ni–Ni pairs at 4.17 Å", "energy_meV_per_magnetic_atom": 0.1}]}, "structure": {"cell": {"a": 4.808, "c": 4.134}, "sites": [["Ni", "1a", 0, 0, 0], ["Mn", "2d", "1/3", "2/3", 0.5], ["O", "6k", 0.3502, 0, 0.2566]], "relaxed_in": "r²SCAN", "starting_structure": "a calculated one from the Open Quantum Materials Database"}, "ground_state": {"method": "r²SCAN", "program": "dft", "energy_above_hull_meV_per_atom": 111}, "notes_on_the_results": {"notes": ["By their coarse meshes of k-points, the list's energies can be several meV off.", "Another structure of this formula, one from the Materials Project in space group Cmce, lies 40 meV per atom below the crystal.", "Spins are parallel out to 2.78 Å, and opposed in all of the Mn–Ni pairs at 3.46 Å and in none of the Mn–Mn pairs at 4.13 Å.", "This is the lowest state found from 17 collinear starts. The list's distances and energies, per Ni or Mn atom, are from rougher runs with fewer k-points, on the structure relaxed from parallel spins. With the two compared states relaxed and with the full k-points, this state lies 90 meV per Ni or Mn atom below parallel spins. The list leaves out further states, from +20 up.", "The Ni and Mn ions lie on a symmetry axis and, by a rough count from the net moment, may have their d level partly filled, and no run started from a Jahn–Teller distortion that alternates from ion to ion. So r²SCAN could have missed a gap that needs such a distortion, or an order of the orbitals or charges.", "It is a half-metal, with its gap in the minority spin."]}}